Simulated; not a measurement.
{"formula": "Cs2RbAs", "space_group": "P6_3/mmc", "property": "relaxed structure and formation energy", "method": {"name": "r²SCAN+rVV10", "program": "dft"}, "notes": ["A learned potential took the relaxation's first steps, and DFT finished it. No distortion of lower symmetry was looked for, except any that an order of spins or orbitals brings, so the crystal may be unstable against one.", "The hull is built from a list of measured and predicted phases of these elements, in the same method. Most of those were relaxed by a learned potential and then loosely by DFT, which in a few left the potential's cell as it was.", "The formation energy is relative to bcc Cs, bcc Rb and grey As.", "Our list of phases has no other structure of this formula, so none was compared."], "caution": "Some of these results are doubtful; see the notes after them.", "values": {"formation_energy_eV_per_atom": -0.456, "energy_above_hull_meV_per_atom": 0, "cohesive_energy_eV_per_atom": 1.82, "band_gap_eV": 0.2, "gap_is_direct": false, "least_direct_gap_eV": 0.46, "density_g_per_cm3": 3.95, "volume_Å3_per_atom": 44.78, "magnetic_order": "none", "dimensions_of_bonding": 3, "is_polar": false, "nearest_neighbours_Å": {"Rb–As": 3.5, "Cs–As": 3.75}, "neighbours": {"Cs": "4 As (1 at 3.75 and 3 at 3.97 Å), 4 Cs (1 at 3.77 and 3 at 3.96 Å) and 3 Rb at 3.97 Å [CsAs₄ tetrahedron, angles 99 to 118°]", "Rb": "3 As at 3.50 Å [RbAs₃ trigonal plane]", "As": "3 Rb at 3.50 Å and 8 Cs (2 at 3.75 and 6 at 3.97 Å)"}, "lowest_mixture_of_other_formulas": [{"formula": "Cs3As", "space_group": "P6_3cm", "share_of_atoms": 0.5, "formation_energy_eV_per_atom": -0.464, "structure_is_from": "the Materials Project"}, {"formula": "CsRb2As", "space_group": "Fm-3m", "share_of_atoms": 0.5, "formation_energy_eV_per_atom": -0.444, "structure_is_from": "our own calculations"}], "energy_above_that_mixture_meV_per_atom": -2}, "structure": {"cell": {"a": 6.056, "c": 11.28}, "sites": [["Cs", "4f", "1/3", "2/3", 0.5828], ["Rb", "2b", 0, 0, 0.25], ["As", "2c", "1/3", "2/3", 0.25]], "relaxed_in": "r²SCAN+rVV10", "before_relaxation": {"source": "a calculated one, made by putting other elements into a structure from the Materials Project or the Crystallography Open Database and relaxing it with the learned potential PET-OMat", "space_group": "P6_3/mmc", "cell": {"a": 6.267, "c": 11.558}, "sites": [["Cs", "4f", "1/3", "2/3", 0.5808], ["Rb", "2b", 0, 0, 0.25], ["As", "2c", "1/3", "2/3", 0.25]]}}, "notes_on_the_results": {"notes": ["With a gap as narrow as this crystal's, r²SCAN+rVV10 can put the wrong valley lowest, as it does in Ge.", "The relaxed crystal is itself among the listed phases, one from OQMD.", "No moments survive from a start with parallel spins.", "The band gap is indirect, from M to Γ. The least direct gap lies at Γ.", "In r²SCAN+rVV10, a gap as narrow as this crystal's is often half the real one, or less."], "on_the_method": {"known_error": "On compounds with a large volume per atom in our tests, it missed measured formation enthalpies by 0.06 eV per atom and volumes by 1.7% on average. Its competing phases and elements may have used any of our builds. Put on one zero, their energies agreed within 0.13 meV per atom in nine of ten, but about one magnetic run in fifty ended in another state."}}, "run_times": {"relaxation_and_ground_state": ["The learned potential PET-MAD, first guess at the structure, which DFT may not use (8 atoms): 11 s on 4 vCPUs (AMD EPYC).", "r²SCAN+rVV10 single point, 3 runs (8 atoms): from 8 s (48 k-points, light settings) to 14 s (32 k-points, spin-polarised) on 4 vCPUs (Intel Xeon), summing to 33 s.", "r²SCAN+rVV10 relaxation (8 atoms, 75 k-points, 5 steps): 12 s on 4 vCPUs (Intel Xeon).", "r²SCAN+rVV10 relaxation (8 atoms, 144 k-points, 2 steps): 6 s on 16 vCPUs (Intel Xeon).", "r²SCAN+rVV10 single point with band energies (8 atoms, 75 k-points, bands at 56 k-points): 20 s on 16 vCPUs (Intel Xeon).", "r²SCAN+rVV10 single point with band energies, 2 runs (8 atoms, 75 k-points): 12 s (bands at 10 k-points) and 15 s (bands at 18 k-points) on 4 vCPUs (Intel Xeon).", "Together these used 12 vCPU-minutes."]}}